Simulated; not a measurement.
{"material": "Pm-3m LaPd₃(110) on I4/m Nb₅Se₄(100)", "family": "joints between two conductors", "design": {"substrate": "Nb5Se4", "film": "LaPd3", "fit": 1}, "method": "One abrupt interface between two stoichiometric slabs in vacuum, at 0 K, with the film strained to the substrate. Indices are on the axes of each space group's standard setting. Each crystal was relaxed beforehand in r²SCAN+rVV10 in VASP. The learned potential PET-MAD ranked its faces and endings, and with D3 chose the arrangement, and but for magnetic metals and some other magnets set the film's thinning and inner displacements and each slab's far face, which DFT holds as they are. r²SCAN+rVV10 in our DFT code (PAW, 480 eV, dipole correction) relaxed up to 6 Å on each side of the interface, and the same atoms of each slab alone, for up to three pairs of endings. The values are those of the pair with the highest work of separation less the cost of its two cuts, which is the potential's less what the bare slabs gain in DFT.", "check_against_measurements": {"summary": "The works were compared with published values for 30 pairs. The 6 pairs of solid elements, whose values rest on estimated surface energies, were 0.27 J/m² off (root mean square), but the 24 of a metal on a carbide, nitride or boride, mostly measured as liquid drops and then raised by 28% (the median by which the solid metals' calculated surface energies exceed their liquids' measured surface tensions), were 1.3 J/m² too high on average, and their differences hardly beat predicting none (1.15 against 1.26 J/m²). The work functions of 41 faces, nearly all of elements, were 0.31 eV off, and 0.11 eV too low on average. Works between other compounds, and the distance, are unchecked. About a fifth of the library was added after this comparison: most of its magnets, ordered alloys and semimetals, every crystal of over 24 atoms, and those with Pr, Nd or a noble gas.", "properties": {"work of separation": {"bar": "missed, with an error in a change of 1.18 J/m², against a bar of 0.45 and 1.44 for predicting no change", "least_change_taken_as_resolved": "1.45 J/m²"}, "contact potential": {"bar": "missed, with an error in a change of 0.41 eV, against a bar of 0.30 and 0.82 for predicting no change", "least_change_taken_as_resolved": "0.45 eV"}}}, "warnings": ["Nothing tests how far the two crystals would react in time, or whether this interface could be grown. Other faces, endings or oxygen contents can give very different values."], "caution": "Some of these results are doubtful; see the notes after them.", "substrate": {"formula": "Nb5Se4", "space_group": "I4/m", "lattice_lengths_A": [9.904, 9.904, 3.444], "face": "(100)", "cells_in_the_ending": 1, "outer_planes_before_relaxing": "Se, Nb at 0.9 Å, Nb at 1.5 Å, Se at 2.2 Å", "on_the_relaxed_bare_face": "each element's outermost atom lies at a depth of 0.0 Å for Se and 1.4 Å for Nb", "bare_work_function_eV": 4.06}, "film": {"formula": "LaPd3", "space_group": "Pm-3m", "lattice_lengths_A": [4.184, 4.184, 4.184], "face": "(110)", "cells_in_the_ending": 1, "outer_planes_before_relaxing": "Pd₂, LaPd at 1.5 Å, Pd₂ at 3.0 Å", "on_the_relaxed_bare_face": "each element's outermost atom lies at a depth of 0.0 Å for Pd and 1.0 Å for La", "note": "The lattice lengths are the unstrained crystal's, and the bare levels the strained film's.", "bare_work_function_eV": 4.18}, "fit": "4 cells of LaPd₃(110) on 3 of Nb₅Se₄(100), with [1-1-2] along [001], in 102.3 Å² and 145 atoms; the film is strained by +2.5% and +0.8% in the plane and −1.2% along its normal", "values": {"work_of_separation_J_per_m2": 1.33, "shortest_distance_across_A": 2.46, "contact_potential_eV": 0.12}, "standard_errors": {}, "definitions": {"work_of_separation_J_per_m2": "The energy to part the interface into two relaxed slabs, with the film still strained.", "shortest_distance_across_A": "The shortest distance between an atom of the substrate and one of the film.", "contact_potential_eV": "The film's work function less the substrate's, on the bare faces that join."}, "search": ["the learned potential PET-MAD, with D3's dispersion, relaxed 32 placings of 3 pairs of endings, and has a work of separation of 1.81 J/m² for this one", "Nb₅Se₄ ends, before relaxing and in one cell of its face, in Se, Nb at 0.9 Å, Nb at 1.5 Å, Se at 2.2 Å", "LaPd₃ ends, before relaxing and in one cell of its face, in Pd₂, LaPd at 1.5 Å, Pd₂ at 3.0 Å"], "other_endings": ["in the same DFT with LaPd₃ ending in Pd, LaPd at 1.5 Å, Pd₂ at 3.0 Å (the cut goes through a plane of Pd₂, and leaves it partly filled, with Pd), which ranks 0.09 J/m² behind: contact potential −0.52 eV and work of separation 1.23 J/m², with a bare work function of 3.53 eV for LaPd₃ and Pd–Se nearest across (its joined cell's furthest atom, of Se, moved 2.46 Å; less sure, for a rearranged joined cell, a rearranged bare slab and the start of a reaction or of mixing)", "in the same DFT with LaPd₃ ending in LaPd, Pd₂ at 1.5 Å, LaPd at 3.0 Å, which ranks 0.25 J/m² behind: contact potential −1.26 eV and work of separation 1.07 J/m², with a bare work function of 2.80 eV for LaPd₃ and Pd–Se nearest across (its joined cell's furthest atom, of Se, moved 3.28 Å; less sure, for a rearranged joined cell and the start of a reaction or of mixing)"], "bonding": "shortest distance across 2.46 Å (Pd–Se, the film's atom first); contacts within 1.17 times their covalent radii and 0.7 Å of both atoms' shortest: Pd–Se 7.8 per nm² at 2.46–3.01 Å, Pd–Nb 10.7 per nm² at 2.71–3.28 Å, La–Se 3.9 per nm² at 2.93–3.14 Å", "structure": {"cell_A": [[-10.333, 0.0, 0.0], [-3.444, -9.904, 0.0], [0.0, 0.0, 40.32]], "symbols": "Se Nb Nb Se Nb Se Nb Nb Se Se Nb Nb Se Nb Se Nb Nb Se Se Nb Nb Se Nb Se Nb Nb Se Se Nb Nb Se Nb Se Nb Nb Se Se Nb Nb Se Nb Se Nb Nb Se Se Nb Nb Se Nb Se Nb Nb Se Se Nb Nb Se Nb Se Nb Nb Se Se Nb Nb Se Nb Se Nb Nb Se Se Nb Nb Se Nb Se Nb Nb Se La Pd Pd Pd La Pd Pd Pd La Pd Pd Pd La Pd Pd Pd La Pd Pd Pd La Pd Pd Pd La Pd Pd Pd La Pd Pd Pd La Pd Pd Pd La Pd Pd Pd La Pd Pd Pd La Pd Pd Pd La Pd Pd Pd La Pd Pd Pd La Pd Pd Pd La Pd Pd Pd", "substrate_atoms": 81, "positions_from_the_learned_potential_A": [[-6.88, -9.21, 6.79], [-8.61, -0.87, 8.18], [-8.61, -8.3, 8.67], [-10.33, -2.6, 9.42], [-6.88, -0.01, 10.21], [-6.89, -7.18, 10.47], [-8.61, -1.93, 11.38], [-8.61, -8.57, 11.98], [-8.61, -4.4, 12.19], [-10.33, -0.52, 12.92], [-10.33, -6.22, 13.02], [-10.33, -3.02, 13.73], [-8.61, -7.74, 14.41], [-8.61, -4.95, 14.98], [-8.61, -2.16, 15.56], [-10.33, -6.89, 16.24], [-10.33, -3.7, 16.88], [-6.92, -9.34, 17.14], [-8.61, -5.49, 17.76], [-8.54, -1.27, 18.02], [-8.65, -7.93, 18.64], [-10.36, -2.74, 19.25], [-10.3, -9.85, 19.93], [-6.91, -7.02, 20.5], [-8.61, -1.89, 21.08], [-8.7, -8.5, 21.9], [-10.29, -0.56, 22.61], [-3.44, -9.21, 6.79], [-5.16, -0.87, 8.18], [-5.16, -8.3, 8.67], [-6.89, -2.6, 9.42], [-3.44, -0.01, 10.21], [-3.44, -7.18, 10.47], [-5.16, -1.93, 11.38], [-5.16, -8.57, 11.98], [-5.17, -4.4, 12.19], [-6.89, -0.52, 12.92], [-6.89, -6.22, 13.02], [-6.89, -3.02, 13.73], [-5.17, -7.74, 14.41], [-5.17, -4.95, 14.98], [-5.17, -2.16, 15.56], [-6.89, -6.89, 16.24], [-6.87, -3.69, 16.93], [-3.45, -9.38, 17.11], [-5.17, -5.52, 17.75], [-5.16, -1.29, 18.03], [-5.17, -7.97, 18.64], [-6.86, -2.87, 19.41], [-6.97, -9.86, 19.91], [-3.4, -6.91, 20.36], [-5.22, -1.9, 21.22], [-5.06, -8.61, 21.56], [-7.04, -0.49, 22.6], [-10.33, -9.21, 6.79], [-1.72, -0.87, 8.18], [-12.05, -8.3, 8.67], [-3.44, -2.6, 9.42], [-10.33, -0.01, 10.21], [-10.33, -7.18, 10.47], [-1.72, -1.93, 11.38], [-12.05, -8.57, 11.98], [-1.72, -4.4, 12.19], [-3.44, -0.52, 12.92], [-3.44, -6.22, 13.02], [-3.44, -3.02, 13.73], [-12.06, -7.74, 14.41], [-12.06, -4.95, 14.98], [-1.72, -2.16, 15.56], [-3.44, -6.89, 16.24], [-3.46, -3.67, 16.96], [-10.3, -9.36, 17.12], [-12.05, -5.49, 17.74], [-1.82, -1.26, 18.02], [-12.03, -7.94, 18.59], [-3.48, -2.87, 19.5], [-13.71, -9.87, 19.84], [-10.34, -6.95, 20.47], [-1.7, -1.8, 21.13], [-12.08, -8.5, 21.78], [-3.44, -0.41, 22.61], [-10.73, -8.7, 33.53], [-12.45, -6.24, 33.32], [-9.83, -6.28, 32.15], [-1.29, -3.71, 32.14], [-12.45, -6.23, 30.57], [-10.72, -8.7, 30.68], [-11.59, -3.75, 29.15], [-9.86, -6.24, 29.15], [-10.87, -8.61, 27.43], [-12.35, -6.07, 27.61], [-9.76, -5.98, 26.33], [-11.6, -3.76, 26.06], [-2.74, -4.96, 22.8], [-11.9, -6.46, 24.85], [-10.4, -4.01, 21.39], [-9.97, -6.1, 22.86], [-7.28, -6.23, 33.53], [-9.0, -3.76, 33.32], [-6.38, -3.8, 32.15], [-8.18, -1.23, 32.14], [-9.01, -3.76, 30.57], [-7.28, -6.23, 30.68], [-8.15, -1.27, 29.15], [-6.41, -3.76, 29.15], [-7.22, -6.19, 27.61], [-9.01, -3.73, 27.69], [-6.54, -3.77, 26.19], [-8.1, -1.48, 26.34], [-9.29, -3.51, 24.42], [-7.6, -5.89, 24.56], [-11.85, -9.3, 24.64], [-7.69, -4.23, 22.16], [-3.84, -3.75, 33.53], [-5.56, -1.28, 33.32], [-2.94, -1.33, 32.15], [-8.18, -8.66, 32.14], [-5.56, -1.28, 30.57], [-3.84, -3.75, 30.68], [-8.15, -8.7, 29.15], [-2.97, -1.28, 29.15], [-3.83, -3.9, 27.42], [-5.59, -1.41, 27.74], [-2.94, -1.29, 26.4], [-8.09, -8.96, 26.55], [-5.49, -1.32, 24.89], [-5.37, -3.71, 23.51], [-9.4, -8.07, 24.47], [-2.61, -2.48, 23.94], [-10.73, -1.27, 33.53], [-5.56, -8.71, 33.32], [-13.27, -8.76, 32.15], [-4.73, -6.18, 32.14], [-5.56, -8.71, 30.57], [-10.72, -1.28, 30.68], [-4.7, -6.23, 29.15], [-13.3, -8.71, 29.15], [-10.68, -1.27, 27.77], [-5.6, -8.74, 27.79], [-3.35, -8.17, 26.39], [-4.72, -5.83, 25.33], [-5.97, -8.52, 24.88], [-0.48, -0.99, 25.02], [-5.72, -6.27, 22.71], [-3.54, -7.72, 23.65]], "relaxed_positions_A": [[-6.88, -9.21, 6.79], [-8.61, -0.87, 8.18], [-8.61, -8.3, 8.67], [-10.33, -2.6, 9.42], [-6.88, -0.01, 10.21], [-6.89, -7.18, 10.47], [-8.61, -1.93, 11.38], [-8.61, -8.57, 11.98], [-8.61, -4.4, 12.19], [-10.33, -0.52, 12.92], [-10.33, -6.22, 13.02], [-10.33, -3.02, 13.73], [-8.61, -7.74, 14.41], [-8.61, -4.95, 14.98], [-8.61, -2.16, 15.56], [-10.33, -6.89, 16.24], [-10.34, -3.7, 16.89], [-6.91, -9.28, 17.25], [-8.62, -5.53, 17.78], [-8.56, -1.33, 18.0], [-8.75, -7.94, 18.78], [-10.38, -2.83, 19.28], [-10.35, -9.96, 19.92], [-6.91, -7.08, 20.6], [-8.6, -1.99, 21.12], [-8.8, -8.57, 21.78], [-10.31, -0.65, 22.6], [-3.44, -9.21, 6.79], [-5.16, -0.87, 8.18], [-5.16, -8.3, 8.67], [-6.89, -2.6, 9.42], [-3.44, -0.01, 10.21], [-3.44, -7.18, 10.47], [-5.16, -1.93, 11.38], [-5.16, -8.57, 11.98], [-5.17, -4.4, 12.19], [-6.89, -0.52, 12.92], [-6.89, -6.22, 13.02], [-6.89, -3.02, 13.73], [-5.17, -7.74, 14.41], [-5.17, -4.95, 14.98], [-5.17, -2.16, 15.56], [-6.89, -6.89, 16.24], [-6.88, -3.7, 16.93], [-3.44, -9.37, 17.16], [-5.17, -5.55, 17.76], [-5.17, -1.26, 18.01], [-5.04, -7.94, 18.76], [-6.86, -2.9, 19.41], [-6.93, -9.88, 19.95], [-3.44, -6.68, 20.5], [-5.24, -1.87, 21.2], [-4.96, -8.61, 21.57], [-7.1, -0.49, 22.66], [-10.33, -9.21, 6.79], [-1.72, -0.87, 8.18], [-12.05, -8.3, 8.67], [-3.44, -2.6, 9.42], [-10.33, -0.01, 10.21], [-10.33, -7.18, 10.47], [-1.72, -1.93, 11.38], [-12.05, -8.57, 11.98], [-1.72, -4.4, 12.19], [-3.44, -0.52, 12.92], [-3.44, -6.22, 13.02], [-3.44, -3.02, 13.73], [-12.06, -7.74, 14.41], [-12.06, -4.95, 14.98], [-1.72, -2.16, 15.56], [-3.44, -6.89, 16.24], [-3.47, -3.67, 16.95], [-10.34, -9.34, 17.18], [-12.06, -5.53, 17.76], [-1.8, -1.29, 18.01], [-12.08, -7.94, 18.79], [-3.48, -2.85, 19.46], [-13.75, -10.02, 19.86], [-10.36, -6.76, 20.68], [-1.72, -1.87, 21.14], [-12.12, -8.52, 21.6], [-3.4, -0.4, 22.62], [-10.68, -8.65, 33.6], [-12.4, -6.18, 33.4], [-9.78, -6.23, 32.22], [-1.24, -3.65, 32.22], [-12.4, -6.18, 30.64], [-10.67, -8.65, 30.75], [-11.54, -3.7, 29.22], [-9.81, -6.18, 29.23], [-10.79, -8.55, 27.55], [-12.32, -6.03, 27.73], [-9.73, -5.97, 26.31], [-11.56, -3.7, 26.18], [-2.75, -4.89, 22.96], [-12.01, -6.29, 25.03], [-10.34, -4.16, 21.35], [-9.93, -5.87, 23.26], [-7.23, -6.17, 33.6], [-8.95, -3.71, 33.4], [-6.33, -3.75, 32.22], [-8.13, -1.18, 32.22], [-8.96, -3.7, 30.64], [-7.23, -6.18, 30.75], [-8.1, -1.22, 29.22], [-6.36, -3.71, 29.23], [-7.18, -6.16, 27.7], [-8.97, -3.72, 27.73], [-6.47, -3.71, 26.29], [-8.02, -1.4, 26.42], [-9.21, -3.37, 24.54], [-7.46, -5.85, 24.71], [-11.71, -9.16, 24.76], [-7.71, -4.28, 22.28], [-3.79, -3.7, 33.6], [-5.51, -1.23, 33.4], [-2.89, -1.28, 32.22], [-8.13, -8.61, 32.22], [-5.51, -1.23, 30.64], [-3.78, -3.7, 30.75], [-8.1, -8.65, 29.22], [-2.92, -1.23, 29.23], [-3.78, -3.81, 27.55], [-5.53, -1.33, 27.8], [-2.87, -1.17, 26.47], [-8.04, -8.9, 26.59], [-5.38, -1.32, 24.89], [-5.46, -3.7, 23.62], [-9.26, -8.07, 24.44], [-2.4, -2.36, 24.08], [-10.68, -1.22, 33.6], [-5.51, -8.66, 33.4], [-13.22, -8.7, 32.22], [-4.68, -6.13, 32.22], [-5.51, -8.66, 30.64], [-10.67, -1.23, 30.75], [-4.65, -6.18, 29.22], [-13.25, -8.66, 29.23], [-10.62, -1.23, 27.85], [-5.55, -8.67, 27.85], [-3.29, -8.11, 26.47], [-4.63, -5.77, 25.44], [-5.91, -8.43, 24.87], [-0.32, -0.76, 25.12], [-5.64, -6.24, 22.77], [-3.44, -7.74, 23.68]], "largest_force_eV_per_A": 0.066}, "notes_on_the_results": {"warnings": ["The joined cell has rearranged, moving an atom of Pd in LaPd₃ by 2.7 Å, and another search could end elsewhere.", "In the joined cell, through much of the slab of LaPd₃, some distances between neighbours have changed by about 0.9 Å beyond any strain, so it may no longer have the structure that is named."]}, "run_times": ["structure search with the learned potential PET-MAD and D3 (145 atoms): 475 s on 16 vCPUs (AMD EPYC).", "r²SCAN+rVV10 relaxation of a slab in our DFT code, 7 runs (64 to 145 atoms): 48 to 1,264 s each on 16 vCPUs (Intel Xeon).", "r²SCAN+rVV10 single point of a slab in our DFT code, 3 runs (145 atoms): 223 to 227 s each on 60 vCPUs (AMD EPYC).", "r²SCAN+rVV10 single point of a slab in our DFT code, 4 runs (64 to 81 atoms): 97 to 194 s each on 16 vCPUs (Intel Xeon)."]}